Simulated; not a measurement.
{"formula": "Ba2ScTaO6", "space_group": "Fm-3m", "property": "point defect", "of": {"defect": "Ta on Sc's site"}, "method": {"name": "HSE06 supercell at one k-point, with the atoms held where r²SCAN left them after a search in PBEsol, and corrected for its size", "program": "VASP 6.6.1, with our DFT code for the band gap and the permittivities, and pydefect 0.10.1 for the correction"}, "notes": ["Where Ta has a partly filled d or f shell, its levels are less sure, since its structures and spins come from semilocal functionals, and a hybrid too can misplace such a shell.", "Each charge's spin was chosen at a k-point that splits degenerate levels, and in PBEsol unless another came close there, so a higher one may be the true one. Only the nearest neighbours are listed, so longer bonds may be left out.", "The remaining notes are on the crystal's structure and ground state.", "In a wide-gap oxide of Ti, V, Nb, Ta, Mo or W, the gap in r²SCAN is typically 0 to 15% below the measured edge of absorption, by our tests."], "caution": "Some of these results are doubtful; see the notes after them.", "values": {"host_band_gap_eV": 4.66, "stable_charges": [2, -1], "further_charges_may_be_stable": true, "transition_levels": [{"charges": "+2/-1", "above_valence_band_eV": 4.58, "below_conduction_band_eV": 0.08}]}, "structure": {"cell": {"a": 8.237}, "sites": [["Ba", "8c", 0.25, 0.25, 0.25], ["Sc", "4a", 0, 0, 0], ["Ta", "4b", 0.5, 0.5, 0.5], ["O", "24e", 0.2574, 0, 0]], "relaxed_in": "r²SCAN", "starting_structure": "a calculated one from the Materials Project"}, "ground_state": {"method": "r²SCAN", "program": "our DFT code", "energy_above_hull_meV_per_atom": 0, "magnetic_order": "none"}, "notes_on_the_results": {"notes": ["Charges from +2 to −4 were calculated, in a supercell of 60 atoms whose images lie 10.1 Å apart. There, at one mean-value k-point, away from Γ, VASP relaxed 24 defect structures with PBEsol, and then, with r²SCAN, the best at each charge that the defect held. A relaxation stops, often at its first step in the second functional, once it is predicted to gain under 4 meV more in the first or 8 meV in the second, and that gain is counted. One that runs out of steps may have up to 50 meV left. The size correction (after Kumagai and Oba) uses a static permittivity of 38.", "VASP then ran HSE06 on five of the defect's structures and on the perfect cell, with the atoms held. Those are the states that were stable in r²SCAN or might become so, with any other spin that lay lowest in PBEsol but that neither of the two could hold, and the hybrid hasn't tested any other charge. The valence-band top is the perfect cell's highest level, moved by r²SCAN's step from its k-point to the true top, and the gap of 4.7 eV is HSE06's by our DFT code. These values leave out spin–orbit coupling, which narrows the ground state's gap by 0.07 eV.", "As the Fermi level rises through the gap, the defect's charge goes from +2 to −1. (+2/−1) lies 4.58 eV above the valence-band top and 0.08 eV below the conduction-band bottom. It takes more than one electron at once, but there the charge +1 lies 0.00 eV higher and 0 lies 0.00 eV higher, so near that a negative U isn't shown.", "Counting from the valence-band top, the study from r²SCAN's energies, in the same gap, has (+2/+1) at 4.44 eV; (+1/−1) unsettled at 4.47 eV. That study's energy at a charge of +1 isn't plain r²SCAN's, whose self-interaction tends to spread a carrier. The trapped electron's energy is taken from its orbital, as calculated in the same structure without that carrier. Not all of that study's levels are settled.", "At a charge of +2, it has 6 O at 2.01 Å, where Sc had 6 O at 2.12 Å. At a charge of −1, with three unpaired electrons and 39% of the atoms' spin on one Ta, it has 6 O at 2.07 Å, where Sc had 6 O at 2.12 Å.", "The level (+2/−1) lies so near the conduction-band bottom that the charge −1 may not be stable. In such a compound of Ta, HSE06's gap may be too wide as well as too narrow, and the levels' depths err with it."], "on_the_method": {"known_error": "This sort of defect wasn't checked systematically, but donors' levels deeper than 0.1 eV were 0.3 eV from measured ones on average, and anion vacancies' 0.5 eV."}}, "run_times": {"this_property": ["Our DFT code, HSE06 single point (10 atoms, 4×4×4 k-mesh): 11 s on 16 vCPUs (AMD EPYC).", "Our DFT code, r²SCAN single point with band energies (10 atoms, 5×5×5 k-mesh, bands at 4 k-points): 7 s on 4 vCPUs (AMD EPYC).", "Our DFT code, r²SCAN DFPT Γ-point phonons, permittivity and Born charges with their ground state (10 atoms, 4×4×4 k-mesh, further k-points of its own for the field's response): 33 s on 4 vCPUs (AMD EPYC).", "pydefect, finite-size charge corrections, 33 runs: 2 to 5 s each on 4 vCPUs, summing to 91 s.", "Its runs, timed or not, include those on the perfect crystal, and the semilocal search for the defect's structures."]}}